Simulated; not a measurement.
{"formula": "CaLa6Y", "space_group": "P4/mmm", "property": "magnetic moments under pressure", "method": {"name": "r²SCAN, from cells of slightly less and more volume with the shape and atoms relaxed, at 0 K", "program": "dft", "known_error": "In our tests of r²SCAN on three strongly magnetic metals, the net moment's fall with pressure was within 12% of the measured one in two of them, but three times too small in YFe₂, and in 29 crystals whose d ln m/d ln V was 1 or more, another meta-GGA found no magnetic order in half, and typically differed by a factor of two in the rest."}, "notes": ["The remaining notes are on the crystal's structure and ground state.", "r²SCAN can give a metal moments that are too large, or that the real one lacks, and can choose the wrong order."], "values": {"log_moment_slope_with_log_volume": 1.3, "hydrostatic_bulk_modulus_GPa": 23.9}, "structure": {"cell": {"a": 5.342, "c": 10.894}, "sites": [["Ca", "1a", 0, 0, 0], ["La", "1c", 0.5, 0.5, 0], ["La", "1d", 0.5, 0.5, 0.5], ["La", "4i", 0, 0.5, 0.2593], ["Y", "1b", 0, 0, 0.5]], "relaxed_in": "r²SCAN", "starting_structure": "a calculated one from the Alexandria database"}, "ground_state": {"method": "r²SCAN", "program": "dft", "energy_above_hull_meV_per_atom": 12, "magnetic_order": "antiferromagnetic"}, "notes_on_the_results": {"notes": ["With 2% less and more volume (steps of 0.02 in ln V), and the shape and atoms relaxed, in the same magnetic order, the pressure changes by +0.49 and −0.47 GPa, which is a bulk modulus of 23.9 GPa. Each 1% of volume changes a by 0.35% and c by 0.31%.", "The integral of the spin density's size, which is 0.72 μB per atom, changes by −2.74% when squeezed and by +2.48% when stretched, so d ln m/d ln V is 1.30."]}, "run_times": {"this_property": ["r²SCAN relaxation in a fixed cell, 5 runs (16 atoms, 147 k-points, spin-polarised): from 32 s (1 step) to 2.1 min (3 steps) on 16 vCPUs, summing to 5.7 min."]}}